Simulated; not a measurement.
{"material": "V(110) on HfO₂(210) (polar orthorhombic hafnia structure)", "family": "metal films on oxides and halides", "design": {"metal": "V(110)", "substrate": "o-HfO2(210)"}, "interface": "V(110) on HfO₂(210) (polar orthorhombic hafnia structure)", "metal_structure": "bcc", "model": "A clean film on a clean face, at 0 K. It is strained to a common cell with at least six of its atoms to a layer, and never to a smaller one or a multiple of that, even where the two lattices match, so it usually meets the face at many different sites. The work of adhesion is the work to part them, or twice the metal's surface energy if that is less. The contact angle follows from it by the Young–Dupré equation.", "method": "r²SCAN+rVV10 with PAW at 450 eV, in the DFT code. The learned potential PET-MAD searched for the face's reconstruction and the film's placing, and DFT relaxed the lowest that it found, with the ceramic's lower half held and the film's outer layers rigid. There is no dipole correction. Each material's crystal and surface energy, and an insulator's band edges, were calculated once beforehand, and aren't among this design's timed runs.", "check_against_measurements": {"summary": "The work of adhesion was compared with published wetting, mostly read at second hand (Harding 1970, Ogino 1973, Li 1992, Gladkikh 2015, and others). Nearly all is of liquid drops, whose works were divided by 0.78, the median ratio of the liquids' measured tensions to the calculated surface energies. On 46 pairs, changes were 0.73 J/m² off, against 0.84 for predicting none, but changes of substrate alone were no better than predicting none, and Fe, Co and Ni on silica came out about 1 J/m² too low. So the least change is supported only for a change of metal. A single contact angle, fitted to all pairs, does better, at 0.60. Pairs that reacted in the laboratory were left out, though some are allowed here, such as Ti on MgO. The angle was not scored, and the height and the barrier are unchecked. Three pairs that were found later, on Y₂O₃ and BaTiO₃, were missed by 0.4 to 0.6 J/m², and leave those figures nearly as they are. Only 16 of the listed crystals were compared, so the rest are unchecked, as are films of Sb, Bi and compounds.", "properties": {"work of adhesion": {"bar": "missed, with an error in a change of 0.73 J/m² where at most 0.45 was allowed, and 73% of signs right where 80% were needed", "least_change_taken_as_resolved": "0.8 J/m²"}}, "failed": {"a work of adhesion's change between two substrates": "an error in a change of 0.68 J/m², against a bar of 0.45 and 0.60 for predicting no change"}}, "work_of_adhesion_J_per_m2": 2.16, "work_to_part_J_per_m2": 2.16, "work_to_part_before_sides_relax_J_per_m2": 3.44, "work_to_part_by_PET_MAD_J_per_m2": 1.88, "given_back_as_sides_relax_J_per_m2": {"film": 0.33, "ceramic": 0.95}, "contact_angle_degrees": 105, "metal_surface_energy_J_per_m2": 2.92, "ceramic_surface_energy_mean_of_both_faces_J_per_m2": 1.91, "first_layer_above_highest_ceramic_atom_angstrom": 1.38, "first_layer_to_nearest_ceramic_atom": {"V–O": {"least_angstrom": 2.07, "mean_angstrom": 2.32, "film_atoms": 9, "film_atoms_near_the_least": 7, "near_means_within_angstrom": 0.35}, "V–Hf": {"least_angstrom": 2.67, "mean_angstrom": 3.01, "film_atoms": 9, "film_atoms_near_the_least": 6, "near_means_within_angstrom": 0.35}}, "in_the_top_angstrom_of_a_cell_of_the_bare_face": "4 O and 2 Hf", "area_angstrom2": 57.1, "film_principal_strains": [0.0323, -0.0186], "angle_as_laid_between_film_shortest_in_plane_bond_and_face_shortest_repeat_degrees": 29.3, "k_mesh": [5, 2, 1], "electron_barrier_with_HSE06_edges_eV": 1.67, "ceramic_HSE06_gap_on_its_mesh_eV": 6.14, "barrier_range_over_the_middle_atoms_eV": 0.56, "barrier_definition": "The bulk's HSE06 conduction edge, lined up on the electrostatic potential at the slab's middle atoms, less the slab's r²SCAN+rVV10 Fermi level. The range is the span of those atoms' line-ups. That span is between single sites of a thin, relaxed slab, and isn't the mean's error. In 173 test designs the innermost atoms alone moved the mean by at most about 0.25 eV.", "bulk_HSE06_and_r2SCAN_edges_seconds_on_16_CPUs": 103, "crystals": ["HfO₂ is indexed in Pca21, with a = 5.230 Å, b = 5.018 Å, c = 5.045 Å, as DFT relaxed it. It started from the Materials Project's entry mp-685097, which PET-MAD relaxed first."], "structure_relaxed_by_PET_MAD": {"cell_angstrom": [[0.0, 5.045, 0.0], [-11.317, 0.0, 0.0], [0.0, 0.0, 27.668]], "elements": ["O", "Hf", "Hf", "O", "O", "O", "O", "O", "O", "Hf", "Hf", "O", "O", "Hf", "Hf", "O", "O", "O", "O", "O", "O", "Hf", "Hf", "O", "O", "Hf", "Hf", "O", "O", "O", "O", "O", "O", "Hf", "Hf", "O", "O", "Hf", "Hf", "O", "O", "O", "O", "O", "O", "Hf", "Hf", "O", "V", "V", "V", "V", "V", "V", "V", "V", "V", "V", "V", "V", "V", "V", "V", "V", "V", "V", "V", "V", "V", "V", "V", "V", "V", "V", "V", "V", "V", "V", "V", "V", "V", "V", "V", "V"], "positions_angstrom": [[-1.118, 0.884, 5.508], [-11.105, 2.067, 6.302], [-5.376, 0.134, 6.146], [-6.917, 1.157, 5.5], [-3.79, 1.349, 6.277], [-3.675, 3.916, 6.505], [-9.489, 0.938, 6.467], [-9.478, 3.449, 6.583], [-6.132, 3.438, 6.861], [-7.842, 2.287, 6.874], [-2.191, 0.112, 7.008], [-0.951, 3.43, 7.223], [-5.636, 0.897, 7.959], [-4.301, 2.605, 7.928], [-9.731, 4.888, 8.193], [-0.27, 0.979, 8.012], [-8.145, 1.214, 8.583], [-8.065, 3.75, 8.79], [-2.804, 1.268, 8.686], [-2.764, 3.77, 8.994], [-10.512, 3.242, 9.258], [-1.077, 2.526, 9.221], [-6.578, 0.004, 9.523], [-5.469, 3.215, 9.529], [-10.005, 0.727, 10.203], [-8.828, 2.484, 10.264], [-2.957, 0.038, 10.536], [-4.844, 0.746, 10.57], [-1.293, 1.267, 10.846], [-1.249, 3.781, 11.163], [-7.291, 1.239, 11.07], [-7.254, 3.772, 11.262], [-3.756, 3.42, 11.838], [-5.616, 2.462, 11.535], [-11.011, 0.012, 11.787], [-9.836, 3.341, 11.84], [-2.975, 0.795, 12.597], [-1.876, 2.52, 12.714], [-7.431, 5.015, 12.951], [-9.28, 0.774, 12.74], [-5.708, 1.021, 13.176], [-6.041, 3.482, 13.442], [-0.361, 1.316, 13.288], [-0.302, 3.823, 13.868], [-8.6, 3.869, 14.53], [-9.993, 2.42, 13.674], [-4.284, 4.661, 13.577], [-2.961, 3.017, 14.443], [-7.977, 5.236, 15.921], [-6.489, 3.26, 15.475], [-5.517, 5.98, 15.831], [-10.471, 4.581, 15.689], [-8.932, 2.476, 16.083], [-12.92, 4.101, 15.646], [-11.611, 6.705, 15.942], [-15.442, 3.702, 16.066], [-14.277, 6.458, 15.778], [-7.228, 6.708, 17.939], [-6.014, 4.487, 17.91], [-4.771, 2.236, 17.908], [-9.81, 6.06, 17.951], [-8.511, 3.894, 17.947], [-12.301, 5.512, 17.838], [-11.041, 3.272, 17.856], [-14.815, 5.071, 17.924], [-13.541, 2.727, 17.868], [-7.9, 5.286, 20.064], [-6.642, 3.044, 20.064], [-5.385, 5.846, 20.064], [-10.415, 4.725, 20.064], [-9.157, 2.483, 20.064], [-12.93, 4.165, 20.064], [-11.672, 6.968, 20.064], [-15.444, 3.604, 20.064], [-14.187, 6.407, 20.064], [-7.271, 6.687, 22.168], [-6.014, 4.445, 22.168], [-4.756, 2.203, 22.168], [-9.786, 6.127, 22.168], [-8.528, 3.885, 22.168], [-12.301, 5.566, 22.168], [-11.043, 3.324, 22.168], [-14.816, 5.006, 22.168], [-13.558, 2.764, 22.168]]}, "structure_relaxed_by_DFT": {"cell_angstrom": [[0.0, 5.045, 0.0], [-11.317, 0.0, 0.0], [0.0, 0.0, 27.668]], "elements": ["O", "Hf", "Hf", "O", "O", "O", "O", "O", "O", "Hf", "Hf", "O", "O", "Hf", "Hf", "O", "O", "O", "O", "O", "O", "Hf", "Hf", "O", "O", "Hf", "Hf", "O", "O", "O", "O", "O", "O", "Hf", "Hf", "O", "O", "Hf", "Hf", "O", "O", "O", "O", "O", "O", "Hf", "Hf", "O", "V", "V", "V", "V", "V", "V", "V", "V", "V", "V", "V", "V", "V", "V", "V", "V", "V", "V", "V", "V", "V", "V", "V", "V", "V", "V", "V", "V", "V", "V", "V", "V", "V", "V", "V", "V"], "positions_angstrom": [[-1.118, 0.884, 5.508], [-11.105, 2.067, 6.302], [-5.376, 0.134, 6.146], [-6.917, 1.157, 5.5], [-3.79, 1.349, 6.277], [-3.675, 3.916, 6.505], [-9.489, 0.938, 6.467], [-9.478, 3.449, 6.583], [-6.132, 3.438, 6.861], [-7.842, 2.287, 6.874], [-2.191, 0.112, 7.008], [-0.951, 3.43, 7.223], [-5.636, 0.897, 7.959], [-4.301, 2.605, 7.928], [-9.731, 4.888, 8.193], [-0.27, 0.979, 8.012], [-8.145, 1.214, 8.583], [-8.065, 3.75, 8.79], [-2.804, 1.268, 8.686], [-2.764, 3.77, 8.994], [-10.512, 3.242, 9.258], [-1.077, 2.526, 9.221], [-6.578, 0.004, 9.523], [-5.469, 3.215, 9.529], [-10.01, 0.728, 10.178], [-8.83, 2.477, 10.288], [-2.958, 0.033, 10.562], [-4.829, 0.75, 10.511], [-1.294, 1.249, 10.812], [-1.238, 3.764, 11.133], [-7.294, 1.256, 11.013], [-7.224, 3.788, 11.266], [-3.755, 3.418, 11.842], [-5.615, 2.452, 11.542], [-11.022, 0.012, 11.804], [-9.764, 3.399, 11.856], [-2.981, 0.794, 12.594], [-1.887, 2.538, 12.729], [-7.478, 4.986, 12.968], [-9.258, 0.858, 12.684], [-5.723, 0.946, 12.993], [-6.033, 3.423, 13.461], [-0.348, 1.352, 13.216], [-0.315, 3.86, 13.738], [-8.642, 3.934, 14.517], [-10.017, 2.45, 13.689], [-4.325, 4.667, 13.586], [-2.885, 3.115, 14.453], [-7.902, 5.262, 15.935], [-6.378, 3.227, 15.523], [-5.368, 5.911, 16.026], [-10.35, 4.571, 15.785], [-8.824, 2.509, 16.079], [-12.825, 4.177, 15.687], [-11.534, 6.781, 16.114], [-15.332, 3.71, 16.08], [-14.198, 6.486, 15.84], [-7.162, 6.736, 17.966], [-5.915, 4.515, 17.951], [-4.674, 2.248, 17.983], [-9.7, 6.083, 17.969], [-8.412, 3.913, 17.997], [-12.22, 5.528, 17.906], [-10.95, 3.312, 17.903], [-14.714, 5.083, 17.97], [-13.461, 2.767, 17.915], [-7.806, 5.314, 20.045], [-6.549, 3.072, 20.045], [-5.291, 5.874, 20.045], [-10.321, 4.753, 20.045], [-9.064, 2.511, 20.045], [-12.836, 4.193, 20.045], [-11.579, 6.996, 20.045], [-15.351, 3.632, 20.045], [-14.094, 6.435, 20.045], [-7.178, 6.715, 22.149], [-5.92, 4.473, 22.149], [-4.663, 2.231, 22.149], [-9.692, 6.155, 22.149], [-8.435, 3.913, 22.149], [-12.207, 5.594, 22.149], [-10.95, 3.352, 22.149], [-14.722, 5.034, 22.149], [-13.465, 2.792, 22.149]]}, "notes_on_the_results": {"warnings": ["The ceramic's top, from which the height is taken, is at its highest O, and 0.22 Å above the bare face's. Of the atoms in its outer 1 Å, 4 of 5 O have risen by 0.13 to 0.22 Å and 1 of 2 Hf has risen by 0.12 Å. The rest have kept their heights within 0.1 Å."]}, "run_times": ["search of a film's placings with PET-MAD (84 atoms): 83 s on 16 vCPUs (AMD EPYC).", "r²SCAN+rVV10 relaxation of a slab, 5 runs (36 to 84 atoms): 60 to 297 s each on 16 vCPUs (AMD EPYC, Intel Xeon).", "r²SCAN+rVV10 levels of a slab (84 atoms): 52 s on 16 vCPUs (AMD EPYC)."]}